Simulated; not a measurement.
{"formula": "Sc4Mg3Zn", "space_group": "P4/mmm", "property": "magnetic ground state among collinear orders", "method": {"name": "r²SCAN", "program": "dft", "known_error": "On metals with no moment on V to Ni or in an f shell in our tests, it told rightly whether a magnet has a net moment or is an antiferromagnet in 4 of 7, gave moments to 7 of 18 that have no magnetic order, and made weak magnets' moments several times too large. Its competing phases and elements may have used any of our builds. Put on one zero, their energies agreed within 0.13 meV per atom in nine of ten, but about one magnetic run in fifty ended in another state."}, "notes": ["The moments are spins alone, and a site's is that within a sphere whose radius is about 0.4 of its atom's shortest bond.", "A label such as Sc1 counts that element's sites, in the structure's order."], "caution": "Some of these results are doubtful; see the notes after them.", "structure": {"cell": {"a": 3.468, "c": 14.659}, "sites": [["Sc", "2g", 0, 0, 0.1306], ["Sc", "2g", 0, 0, 0.3925], ["Mg", "1c", 0.5, 0.5, 0], ["Mg", "2h", 0.5, 0.5, 0.2597], ["Zn", "1d", 0.5, 0.5, 0.5]], "relaxed_in": "r²SCAN", "starting_structure": "a calculated one from the Alexandria database"}, "values": {"magnetic_order": "antiferromagnetic", "kind_of_order_is_decided_in_this_method": false, "net_moment_μB_per_formula_unit": 0.0, "site_moments_μB": {"Sc1": [0.23, -0.23], "Sc2": [0.08, -0.08]}, "list_of_orders": [{"order": "the ground state's order (spins opposed in all of the Sc1–Sc1 pairs at 3.83 Å and none at 10.83 Å)", "energy_meV_per_magnetic_atom": -4.0}, {"order": "parallel spins", "energy_meV_per_magnetic_atom": -2.1}, {"order": "spins opposed in none of the Sc1–Sc1 pairs at 3.83 Å and all at 10.83 Å", "energy_meV_per_magnetic_atom": -2.1}, {"order": "spins opposed in all of the Sc1–Sc1 pairs at 3.83 Å and all at 10.83 Å", "energy_meV_per_magnetic_atom": -1.9}]}, "ground_state": {"method": "r²SCAN", "program": "dft", "energy_above_hull_meV_per_atom": 10}, "notes_on_the_results": {"notes": ["By their coarse meshes of k-points, the list's energies can be several meV off.", "The magnetic order is undecided, since the lowest states are too close to rank with confidence. One of them has a net moment of 1.1 μB per formula unit, and the values are for another. Spins are parallel out to 3.47 Å, and opposed in all of the Sc1–Sc1 pairs at 3.83 Å and in none at 4.90 Å. The spins form (001) layers 3.8 to 10.8 Å apart, two up and two down. DFT often gives a metal weak moments that the real one lacks, so this one's may not be real.", "This is the lowest state found from 13 collinear starts. The list's distances and energies, per magnetic atom, are from rougher runs with fewer k-points, on the structure relaxed from parallel spins. With the full k-points, and relaxed only where that promised a gain, this state lies 3.0 meV per magnetic atom below the state that is the list's zero. Relaxing this order promised next to no gain, so its structure is the one to which the parallel start relaxed. The list leaves out the state without moments, which lies at +12.1. The atoms that count as magnetic here are half of the Sc."]}}